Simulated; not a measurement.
{"formula": "Zn5TeSe4", "space_group": "I-4m2", "property": "point defect", "of": {"defect": "F on Te's site"}, "method": {"name": "HSE06 supercell at one k-point, with the atoms held where r²SCAN left them after a search in PBEsol, and corrected for its size", "program": "VASP 6.6.1, with our DFT code for the band gap and the permittivities, and pydefect 0.10.1 for the correction"}, "notes": ["Charges from +1 to −1 were calculated, in a supercell of 90 atoms whose images lie 12.2 Å apart. There, at one mean-value k-point, away from Γ, VASP relaxed nine defect structures with PBEsol, and then, with r²SCAN, the best at each charge that the defect held. A relaxation stops, often at its first step in the second functional, once it is predicted to gain under 4 meV more in the first or 8 meV in the second, and that gain is counted. One that runs out of steps may have up to 50 meV left. The size correction (after Kumagai and Oba) uses a static permittivity of 9.7 to 9.8 by axis.", "Only the nearest neighbours are listed, so longer bonds may be left out.", "The remaining notes are on the crystal's structure and ground state.", "The gap in r²SCAN is typically 20 to 30% too narrow, by our tests.", "With spin–orbit coupling a gap in r²SCAN is usually too narrow, so it needn't be nearer the real one than the gap without."], "values": {"host_band_gap_eV": 2.07, "stable_charges": [1, -1], "transition_levels": [{"charges": "+1/-1", "above_valence_band_eV": 1.54, "below_conduction_band_eV": 0.53}]}, "structure": {"cell": {"a": 4.078, "c": 28.681}, "sites": [["Zn", "2a", 0, 0, 0], ["Zn", "4e", 0, 0, 0.1937], ["Zn", "4e", 0, 0, 0.4033], ["Te", "2c", 0, 0.5, 0.25], ["Se", "4f", 0, 0.5, 0.0483], ["Se", "4f", 0, 0.5, 0.6451]], "relaxed_in": "r²SCAN", "starting_structure": "a calculated one from the Materials Project"}, "ground_state": {"method": "r²SCAN", "program": "our DFT code", "energy_above_hull_meV_per_atom": 15, "magnetic_order": "none"}, "notes_on_the_results": {"notes": ["VASP then ran HSE06 on three of the defect's structures and on the perfect cell, with the atoms held. Those are the states that were stable in r²SCAN or might become so, and the hybrid hasn't tested any other charge. The valence-band top is the perfect cell's highest level, moved by r²SCAN's step from its k-point to the true top, and the gap of 2.1 eV is HSE06's by our DFT code. These values leave out spin–orbit coupling, which narrows the ground state's gap by 0.21 eV.", "As the Fermi level rises through the gap, the defect's charge goes from +1 to −1. (+1/−1) lies 1.54 eV above the valence-band top and 0.53 eV below the conduction-band bottom. It takes more than one electron at once (negative U), and there the charge 0 lies 0.40 eV higher.", "Counting from the valence-band top, the study from r²SCAN's energies, in the same gap, has (+1/−1) at 1.40 eV.", "At a charge of +1, it has 2 Zn at 1.99 Å, where Te had 4 Zn at 2.60 Å (of which 2 Zn are now 3.68 to 3.71 Å away), and lies 0.9 Å off the site. At a charge of −1, it has 2 Zn at 1.97 Å, where Te had 4 Zn at 2.60 Å (of which 2 Zn are now 3.06 Å away), and lies 1.2 Å off the site, and 2 Zn atoms have moved 0.8 Å towards the defect's site."], "on_the_method": {"known_error": "Twenty donors' levels were 0.13 eV from measured ones on average, but the eight deeper than 0.1 eV were 0.3 off and the worst 1.2."}}, "run_times": {"this_property": ["Our DFT code, r²SCAN single point (10 atoms, 49 k-points): 7 s on 4 vCPUs (Intel Xeon 6975P-C).", "Our DFT code, HSE06 single point (10 atoms, 49 k-points): 40 s on 16 vCPUs (Intel Xeon).", "Our DFT code, r²SCAN single point with band energies (10 atoms, 81 k-points, bands at 4 k-points): 9 s on 4 vCPUs (Intel Xeon 6975P-C).", "Our DFT code, r²SCAN DFPT Γ-point phonons, permittivity and Born charges with their ground state (10 atoms, 81 k-points, 392-point k-mesh for the density and further k-points of its own for the field's response): 68 s on 16 vCPUs (AMD EPYC).", "pydefect, finite-size charge corrections, 9 runs: 2 to 3 s each on 4 vCPUs, summing to 21 s.", "Its runs, timed or not, include those on the perfect crystal, and the semilocal search for the defect's structures."]}}